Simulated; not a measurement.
{"formula": "MgCdSe2", "space_group": "R3m", "property": "point defect", "of": {"defect": "interstitial Cd"}, "method": {"name": "r²SCAN+rVV10 supercell at one k-point, searched from several starting structures in PBEsol, corrected for its size, and set against HSE06's band edges", "program": "VASP 6.6.1, with our DFT code for the band edges and the permittivity, and pydefect 0.10.1 for the correction"}, "notes": ["Charges from +2 to 0 were calculated, in a supercell of 48 atoms whose images lie 11.3 Å apart. There, at one mean-value k-point, away from Γ, VASP relaxed 18 defect structures with PBEsol, and then, with r²SCAN+rVV10, the best at each charge that the defect held. A relaxation stops, often at its first step in the second functional, once it is predicted to gain under 4 meV more in the first or 8 meV in the second, and that gain is counted. One that runs out of steps may have up to 50 meV left. The size correction (after Kumagai and Oba) uses a static permittivity of 7.9 to 8.1 by axis.", "Only its likeliest places were calculated, so a lower one may have been missed. Only the nearest neighbours are listed, so longer bonds may be left out.", "The remaining notes are on the crystal's structure and ground state.", "The gap in r²SCAN+rVV10 is typically 20 to 30% too narrow, by our tests."], "caution": "Some of these results are doubtful; see the notes after them.", "structure": {"cell": {"a": 4.256, "c": 20.802}, "sites": [["Mg", "3a", 0, 0, 0], ["Cd", "3a", 0, 0, 0.4979], ["Se", "3a", 0, 0, 0.3709], ["Se", "3a", 0, 0, 0.8768]], "relaxed_in": "r²SCAN+rVV10", "starting_structure": "a calculated one from the Alexandria database"}, "values": {"host_band_gap_eV": 2.31, "stable_charges": [2, 1, 0], "further_charges_may_be_stable": true, "transition_levels": [{"charges": "+2/+1", "above_valence_band_eV": 2.17, "below_conduction_band_eV": 0.14, "kind": "shallow donor"}, {"charges": "+1/0", "above_valence_band_eV": 2.25, "below_conduction_band_eV": 0.06}], "formation_energy_with_fermi_level_at_valence_band_top_eV": {"+2": -1.55, "+1": 0.62, "0": 2.88}, "formation_energy_with_fermi_level_in_mid_gap_eV": 0.76, "growth_for_these_energies": {"favours_the_defect": "most", "chemical_potentials_from_elements_at_0_K_eV": {"Cd": 0.0}, "in_equilibrium_with": ["the phases into which the crystal would decompose, in its place", "elemental Cd"]}, "opposite_growth": {"chemical_potentials_from_elements_at_0_K_eV": {"Cd": -1.39}, "in_equilibrium_with": ["the phases into which the crystal would decompose, in its place", "solid CdSe from the Materials Project", "solid MgSe from the Materials Project", "solid MgSe₂ from the Materials Project"], "adds_to_formation_energy_eV": 1.39}}, "ground_state": {"method": "r²SCAN+rVV10", "program": "our DFT code", "energy_above_hull_meV_per_atom": 15, "magnetic_order": "none"}, "notes_on_the_results": {"notes": ["Aligned by the mean electrostatic potential, HSE06's valence-band top lies 0.30 eV below r²SCAN+rVV10's, and its conduction-band bottom 0.18 eV above r²SCAN+rVV10's, whose gap is 1.83 eV with the supercell's settings. Unless it is said below, a deep level stays put while those edges move, so its depth changes by that edge's shift.", "The level (+2/+1) is shallow: no deeper state of its electron was found by a search that began in PBEsol, and a hydrogen-like model with a calculated band mass of 0.16 free-electron masses binds it by roughly 0.14 eV.", "At a charge of +2, it has 4 Se at 2.61 to 2.78 Å, and one Mg atom has moved 3.0 Å away from it. At a charge of 0, it has 3 Mg at 2.74 Å, 1 Cd at 2.81 Å and 6 Se at 2.96 to 3.17 Å.", "These energies put the crystal 15 meV per atom above its competing phases of other formulas, which is within the functional's error, so it is taken as level with them, which narrows the chemical potentials' range or fixes them.", "No run was made at a negative charge, since the search stops where PBEsol shows no level of the defect's own for more electrons, so such a state isn't ruled out. At charges of +2 and 0, eight of the structures began with this Cd exchanged with a nearby Mg, or in a further void, between cations. Low-lying results were relaxed at neighbouring charges too. The promising ones were relaxed with r²SCAN+rVV10 too, and were to count only where they lay over 0.05 eV below the best other structure. In VASP's runs with r²SCAN+rVV10, those led to a lower structure than the rest of the search did, by 0.32 eV at +2 and 0.11 eV at 0. At +2 this Cd has taken the place of one Mg, and lies 0.23 Å from that site. So the defect is there really Cd on Mg's site, with an interstitial Mg 3.22 Å away. At +2 that Mg has 4 Se at 2.53 to 2.56 Å. At 0 this Cd still lies between the sites, and has taken no other element's. No barrier between the forms was calculated, so a higher one may persist, with other levels. With a shallow or a trapped carrier, the defect keeps the form that it has at the charge which binds that carrier. Not every stable charge has that form, and a level between two forms holds only in equilibrium, since the atoms have to change places. The distortions that might trap a carrier at +2 were sought only on the Cd and the atoms nearest it, which needn't include the displaced Mg. Once this Cd has the site of one Mg, and that atom lies about 4.6 Å away or more, the two are taken as separate defects, and aren't counted here. Those may together cost less.", "With the Fermi level less than 0.77 eV above the valence-band top its energy is below zero, so it would form until it had pushed the Fermi level back.", "Another form of this crystal is 1 meV per atom lower, so this one may be unstable to a distortion that this supercell can't hold."], "on_the_method": {"known_error": "This sort of defect wasn't checked systematically, but donors' levels deeper than 0.1 eV were 0.4 eV from measured ones on average, and anion vacancies' 0.6 eV; formation energies were 0.5 eV off for Schottky and Frenkel pairs, nearly all in halides, and a like calculation of neutral oxygen vacancies was 0.8 eV off."}}, "run_times": {"this_property": ["Our DFT code, r²SCAN single point, 2 runs (4 atoms): 6 s (108 k-points) and 9 s (392 k-points) on 4 vCPUs (AMD EPYC).", "Our DFT code, r²SCAN single point with band energies, 3 runs (4 atoms): from 6 s (108 k-points, bands at 3 k-points) to 9 s (108 k-points, bands at 68 k-points) on 4 vCPUs, summing to 21 s.", "Our DFT code, HSE06 single point (4 atoms, 108 k-points): 11 s on 16 vCPUs (Intel Xeon).", "Our DFT code, r²SCAN DFPT Γ-point phonons, permittivity and Born charges with their ground state (4 atoms, 196 k-points, further k-points of its own for the field's response): 69 s on 4 vCPUs (Intel Xeon).", "pydefect, finite-size charge corrections, 15 runs: 1 to 3 s each on 4 vCPUs, summing to 32 s.", "Its runs, timed or not, include those on the perfect crystal, and any on an element, but not those behind its hull of competing phases."]}}